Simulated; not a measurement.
{"formula": "Nb2Te3Se", "space_group": "P-6m2", "property": "Bader charges", "method": {"name": "r²SCAN+rVV10, with Bader's analysis of the density", "program": "our DFT code", "known_error": "In our tests on over 100 crystals, our DFT code's and VASP's mean charges of an element differed by 0.01 e in the median, and by about 0.3 e at most, in perchlorates, where our DFT code's match a calculation with all the electrons."}, "notes": ["Sites are numbered by element in the order of the structure's list, and are given only where an element's atoms differ by 0.05 e or more.", "A Bader charge is not an oxidation state: in a salt it's usually smaller, and in an alloy it also counts how the atoms share the space.", "Our own script averages the atoms' charges, and gives any maximum of the density on a bond between two like atoms of a non-metal or metalloid to those atoms.", "Electrons between the atoms, as in an electride, count as an atom's unless the density has a maximum there.", "The values leave out spin–orbit coupling.", "The remaining notes are on the crystal's structure and ground state.", "r²SCAN+rVV10 can give a metal moments that are too large, or that the real one lacks, and can choose the wrong order."], "caution": "The crystal's structure or ground state is in some doubt; see the notes after the results.", "values": {"mean_charges_e": {"Nb": 1.29, "Te": -0.59, "Se": -0.81}, "charges_of_unlike_sites_e": {"Nb1": 1.57, "Nb2": 1.19, "Nb3": 1.2}, "mean_basin_volumes_Å3": {"Nb": 15.5, "Te": 32.8, "Se": 28.9}}, "structure": {"cell": {"a": 3.637, "c": 27.643}, "sites": [["Nb", "1a", 0, 0, 0], ["Nb", "1b", 0, 0, 0.5], ["Nb", "2h", "1/3", "2/3", 0.2434], ["Te", "2g", 0, 0, 0.1765], ["Te", "2g", 0, 0, 0.3103], ["Te", "2h", "1/3", "2/3", 0.4331], ["Se", "2h", "1/3", "2/3", 0.0585]], "relaxed_in": "r²SCAN+rVV10", "starting_structure": "a calculated one from the Alexandria database"}, "ground_state": {"method": "r²SCAN+rVV10", "program": "our DFT code", "energy_above_hull_meV_per_atom": 27, "magnetic_order": "ferromagnetic", "kind_of_order_is_decided_in_this_method": false}, "notes_on_the_results": {"notes": ["The remaining notes are on the crystal's structure and ground state.", "The magnetic order is undecided, since the lowest states are too close to rank with confidence."]}, "run_times": {"this_property": ["Our DFT code, r²SCAN+rVV10 single point with Bader charges (12 atoms, 392 k-points, spin-polarised): 88 s on 16 vCPUs (AMD EPYC)."]}}